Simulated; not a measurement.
{"material": "amorphous SiO₂/largely crystalline HfO₂ with an oxide layer of 75% Zr and 25% Ta", "family": "dipole layers between amorphous silica and largely crystalline hafnia", "design": {"dopant": "Zr", "codopant": "Ta", "share": 25}, "added_cations_1e14_per_cm2": {"Ta": 1.81, "Zr": 5.44}, "method": "Learned potentials made this structure. NEP89 quenched the two films, and PET-MAD relaxed them, and then, with every mass set to 25 u, melted the middle of the stack at 5000 K, held it at 3200 K for 4.5 ps, cooled it to 1400 K in 9 ps and then to 100 K, and relaxed it. r²SCAN at 500 eV (PAW, Γ point, dipole correction) then relaxed it for up to 12 steps, towards 0.12 eV/Å. Atoms tagged 0 stayed where the potentials put them, and those tagged 2 moved as one body. The undoped stacks' and crystalline oxides' values were calculated beforehand in the DFT code, with the same PAW files. A threshold shift is the vacuum step of a blank, which is the same stack with a layer of HfO₂, less this stack's.", "check_against_measurements": "This method missed its check: for six elements, differences between mean shifts were 0.32 V off, where 0.25 was allowed and predicting no change gives 0.44. That supports a large change's direction, and not its size. The other quantities are unchecked. No measured shift was compared for Zr.", "limits": "There is no silicon channel, gate metal or fixed charge, and the layer was put at the interface by hand. The potentials have no explicit long-range electrostatics. PET-MAD's energies favour large dipoles more than r²SCAN's do, so it probably exaggerates differences between layers. The slab's free faces can set its gap. The melt's height is fixed by an assumed volume for each oxide, which the added thickness mostly repeats.", "note": "This is one small glass. Its step scatters from glass to glass by 0.6 to 1.2 V, depending on the layer, so only the mean of many is a prediction. A state's shares are as the DFT code divides it among the atoms, and another division would give other shares.", "zero_of_the_shifts": "The blank only adds HfO₂ to HfO₂, which should shift nothing, yet its vacuum step lies 0.26 ± 0.05 V from that of the stack with no layer, for an unknown cause. So the zero of these shifts is unsure by about that much, and those from the blank were mostly more negative than the measured ones. This layer's mean shift is negative from the blank and positive from the stack with no layer, so the calculation doesn't show which way it moves a threshold.", "threshold_shift_of_all_cells_V": {"mean": -0.126, "standard_error": 0.059, "cells": 127, "mean_from_the_stack_with_no_layer": 0.139}, "r2SCAN": {"vacuum_step_hafnia_less_silica_eV": -1.097, "slab_gap_eV": 3.825, "highest_filled_state_shares": {"O": 0.94, "Si": 0.0, "Hf": 0.05, "Ta": 0.0, "Zr": 0.01}, "lowest_empty_state_shares": {"O": 0.39, "Si": 0.01, "Hf": 0.1, "Ta": 0.38, "Zr": 0.12}, "threshold_shift_V": -0.427, "largest_force_left_eV_per_angstrom": 0.099, "dopants": {"Ta": {"effective_coordination_number": 4.83, "oxygen_bond_angstrom": 1.936, "share_of_its_oxygens_on_Si": 0.27, "share_of_its_oxygens_on_Hf": 0.55}, "Zr": {"effective_coordination_number": 5.21, "oxygen_bond_angstrom": 2.081, "share_of_its_oxygens_on_Si": 0.34, "share_of_its_oxygens_on_Hf": 0.62}}, "Si_O_Si_bridges": 42, "oxygens_on_one_Si": 12, "O_O_bonds": 0}, "structure_from_the_learned_potentials": {"cell_angstrom": [10.5, 10.5, 29.0], "elements": "O Si Si O O O Si O O O O Si O Si Si O Si Si O O O Si Si O O O O O O O O O Si O O O Si Si O O O Si O O O O Si O Si O Si O O O O Si O O Si Si O O Si Si O O Si O Si O O O Hf O O Hf O O Hf O O O Hf Hf Hf O O Hf O O Hf O O Hf O O O Hf O O O O O O Hf Hf O O O O O O O O O O O Hf Hf O O O O O O Hf Hf O O Hf O O Hf Hf Hf O O O O Hf O Hf Hf Hf O Ta O O Zr O O O O O O Zr O Ta O Zr Zr O O O Zr O O O Zr", "tags": "1101111001111010111110111011011110010100000000110000011001111100100100001221221122211221221112221111111221112112122212211121221222112222211112211111111111111111111111111", "positions_angstrom": [[1.058, 2.354, 9.598], [1.7, 8.09, 9.229], [0.545, 3.571, 8.652], [10.047, 2.73, 11.844], [0.39, 7.544, 9.951], [8.418, 2.672, 14.081], [4.839, 1.341, 11.533], [4.433, 6.752, 5.066], [5.133, 9.379, 5.562], [9.569, 0.711, 10.274], [4.841, 5.489, 9.283], [10.098, 6.169, 10.301], [5.72, 1.117, 18.768], [8.955, 9.348, 6.702], [2.451, 8.473, 14.071], [5.259, 4.156, 5.121], [0.801, 6.091, 12.999], [8.354, 7.51, 17.456], [0.566, 5.722, 14.582], [5.522, 0.314, 10.486], [0.139, 4.745, 9.734], [8.358, 6.497, 7.956], [2.423, 10.263, 11.423], [7.506, 2.344, 11.715], [5.085, 2.87, 11.089], [4.256, 7.725, 7.503], [8.71, 6.457, 9.535], [10.072, 6.205, 11.94], [6.817, 6.023, 7.879], [3.164, 9.176, 19.729], [5.895, 3.287, 15.412], [5.064, 9.426, 17.757], [6.277, 0.271, 9.101], [9.848, 2.943, 7.678], [9.446, 10.3, 7.916], [3.738, 8.244, 15.001], [4.066, 5.213, 5.5], [0.211, 1.687, 10.816], [5.896, 3.523, 7.532], [5.955, 1.586, 5.606], [10.474, 4.151, 5.389], [6.244, 3.152, 5.986], [1.408, 8.662, 7.739], [2.59, 8.597, 5.498], [10.284, 9.016, 5.777], [8.441, 7.936, 7.276], [6.522, 3.596, 11.317], [1.049, 0.608, 11.732], [6.064, 0.06, 6.22], [7.864, 3.404, 5.799], [1.165, 8.214, 6.206], [2.559, 4.74, 5.052], [1.379, 4.453, 7.555], [7.43, 1.441, 8.856], [3.308, 1.043, 11.142], [1.242, 4.994, 6.003], [0.971, 6.608, 6.035], [2.611, 6.754, 9.179], [8.778, 2.019, 12.668], [8.567, 0.292, 9.131], [7.434, 9.613, 9.355], [6.977, 4.199, 9.879], [9.262, 3.897, 6.464], [3.867, 6.323, 8.292], [2.339, 9.235, 10.201], [5.434, 0.229, 7.72], [4.122, 8.143, 5.905], [2.649, 9.69, 12.932], [6.134, 4.733, 8.593], [9.126, 5.378, 7.106], [7.634, 10.082, 6.063], [3.843, 5.244, 7.099], [1.844, 2.069, 16.719], [5.454, 7.723, 22.131], [5.453, 10.446, 21.938], [7.018, 4.332, 16.939], [8.954, 7.722, 22.13], [7.206, 5.236, 23.893], [1.943, 7.552, 19.428], [0.407, 6.432, 20.346], [8.956, 10.446, 21.938], [0.203, 2.796, 23.943], [8.954, 3.944, 23.52], [8.968, 5.608, 19.639], [9.255, 2.392, 19.126], [3.703, 5.237, 23.893], [8.952, 2.472, 22.13], [0.25, 9.414, 16.954], [3.703, 8.045, 23.945], [7.204, 2.795, 23.948], [8.909, 9.7, 19.927], [2.166, 2.541, 18.852], [7.071, 6.22, 20.334], [8.955, 9.193, 23.522], [0.204, 8.045, 23.944], [0.205, 10.487, 23.895], [7.861, 2.062, 17.006], [1.785, 4.39, 19.954], [6.053, 5.919, 15.639], [0.66, 2.578, 14.736], [6.945, 9.289, 19.716], [6.079, 0.345, 15.705], [1.599, 7.856, 17.417], [0.203, 5.237, 23.893], [1.955, 3.943, 23.519], [5.066, 9.936, 19.759], [3.609, 6.653, 20.383], [3.836, 4.028, 20.158], [7.204, 10.486, 23.895], [3.87, 2.195, 16.898], [4.784, 6.747, 18.068], [8.956, 5.196, 21.935], [3.739, 1.095, 20.295], [1.955, 10.446, 21.938], [5.455, 5.197, 21.937], [5.455, 2.472, 22.132], [9.06, 10.213, 17.945], [5.455, 3.943, 23.52], [7.204, 6.608, 22.419], [1.891, 4.166, 16.273], [8.017, 3.932, 18.903], [2.115, 5.646, 18.49], [1.955, 2.471, 22.13], [7.987, 1.123, 19.992], [3.704, 2.796, 23.946], [3.704, 1.356, 22.421], [5.215, 5.603, 19.694], [7.205, 8.045, 23.947], [1.953, 5.197, 21.936], [1.954, 9.193, 23.52], [10.352, 3.83, 20.058], [1.666, 0.227, 17.669], [0.203, 6.607, 22.419], [5.455, 9.193, 23.522], [0.203, 1.357, 22.42], [1.954, 7.723, 22.128], [3.704, 10.487, 23.896], [10.426, 2.474, 17.419], [0.545, 9.169, 19.54], [1.85, 0.331, 19.7], [0.102, 1.136, 20.289], [7.203, 1.357, 22.421], [3.704, 6.608, 22.419], [4.3, 2.562, 18.823], [7.626, 6.097, 17.706], [2.191, 4.194, 14.335], [8.843, 4.304, 15.999], [6.321, 4.667, 12.513], [5.264, 4.749, 14.219], [7.204, 8.481, 16.8], [3.419, 5.586, 14.555], [2.594, 0.993, 15.05], [3.726, 3.183, 13.913], [8.904, 7.748, 18.987], [10.084, 5.457, 17.962], [5.165, 7.79, 16.539], [1.628, 4.738, 12.583], [9.283, 2.55, 15.78], [9.398, 0.585, 13.087], [0.75, 0.495, 14.029], [0.852, 6.013, 16.747], [1.167, 9.105, 14.92], [9.663, 7.669, 16.479], [5.502, 4.118, 18.28], [4.667, 1.512, 14.975], [10.129, 0.464, 15.698], [1.801, 7.373, 13.04], [5.139, 1.022, 13.068], [6.931, 0.073, 17.43]]}, "structure_after_r2SCAN": {"cell_angstrom": [10.5, 10.5, 29.0], "elements": "O Si Si O O O Si O O O O Si O Si Si O Si Si O O O Si Si O O O O O O O O O Si O O O Si Si O O O Si O O O O Si O Si O Si O O O O Si O O Si Si O O Si Si O O Si O Si O O O Hf O O Hf O O Hf O O O Hf Hf Hf O O Hf O O Hf O O Hf O O O Hf O O O O O O Hf Hf O O O O O O O O O O O Hf Hf O O O O O O Hf Hf O O Hf O O Hf Hf Hf O O O O Hf O Hf Hf Hf O Ta O O Zr O O O O O O Zr O Ta O Zr Zr O O O Zr O O O Zr", "tags": "1101111001111010111110111011011110010100000000110000011001111100100100001221221122211221221112221111111221112112122212211121221222112222211112211111111111111111111111111", "positions_angstrom": [[1.041, 2.366, 9.623], [1.667, 8.069, 9.227], [0.545, 3.571, 8.652], [9.922, 2.712, 11.835], [0.359, 7.497, 9.93], [8.221, 2.554, 14.019], [4.786, 1.301, 11.513], [4.433, 6.752, 5.066], [5.133, 9.379, 5.562], [9.571, 0.685, 10.256], [4.841, 5.494, 9.28], [10.039, 6.148, 10.292], [5.389, 0.991, 18.741], [8.955, 9.348, 6.702], [2.249, 8.385, 14.058], [5.259, 4.156, 5.121], [0.618, 6.021, 12.99], [8.074, 7.402, 17.426], [0.351, 5.654, 14.557], [5.499, 0.276, 10.48], [0.099, 4.737, 9.721], [8.358, 6.497, 7.956], [2.33, 10.238, 11.445], [7.403, 2.268, 11.633], [5.004, 2.818, 11.007], [4.256, 7.725, 7.503], [8.661, 6.456, 9.533], [9.916, 6.174, 11.917], [6.817, 6.023, 7.879], [2.842, 9.059, 19.685], [5.662, 3.178, 15.378], [4.777, 9.288, 17.742], [6.268, 0.259, 9.105], [9.848, 2.943, 7.678], [9.446, 10.3, 7.916], [3.523, 8.135, 14.985], [4.066, 5.213, 5.5], [0.16, 1.705, 10.822], [5.896, 3.523, 7.532], [5.955, 1.586, 5.606], [10.474, 4.151, 5.389], [6.244, 3.152, 5.986], [1.408, 8.662, 7.739], [2.59, 8.597, 5.498], [10.284, 9.016, 5.777], [8.441, 7.936, 7.276], [6.435, 3.544, 11.282], [1.002, 0.652, 11.761], [6.064, 0.06, 6.22], [7.864, 3.404, 5.799], [1.165, 8.214, 6.206], [2.559, 4.74, 5.052], [1.379, 4.453, 7.555], [7.419, 1.43, 8.854], [3.265, 0.966, 11.135], [1.242, 4.994, 6.003], [0.971, 6.608, 6.035], [2.611, 6.758, 9.176], [8.65, 1.945, 12.607], [8.555, 0.282, 9.125], [7.426, 9.604, 9.348], [6.951, 4.188, 9.884], [9.262, 3.897, 6.464], [3.867, 6.323, 8.292], [2.241, 9.231, 10.209], [5.434, 0.229, 7.72], [4.122, 8.143, 5.905], [2.488, 9.612, 12.937], [6.134, 4.733, 8.593], [9.126, 5.378, 7.106], [7.634, 10.082, 6.063], [3.843, 5.244, 7.099], [1.58, 1.957, 16.685], [5.109, 7.605, 22.093], [5.108, 10.329, 21.9], [6.741, 4.226, 16.917], [8.608, 7.605, 22.092], [6.86, 5.119, 23.854], [1.625, 7.431, 19.402], [0.078, 6.317, 20.314], [8.611, 10.328, 21.9], [-0.142, 2.678, 23.904], [8.608, 3.826, 23.481], [8.647, 5.489, 19.608], [8.977, 2.272, 19.06], [3.358, 5.12, 23.855], [8.607, 2.354, 22.092], [-0.021, 9.301, 16.911], [3.358, 7.928, 23.906], [6.858, 2.677, 23.91], [8.62, 9.589, 19.888], [1.864, 2.426, 18.815], [6.736, 6.09, 20.292], [8.61, 9.075, 23.483], [-0.141, 7.927, 23.906], [-0.141, 10.37, 23.857], [7.604, 1.915, 16.962], [1.464, 4.263, 19.93], [5.806, 5.801, 15.616], [0.437, 2.468, 14.706], [6.64, 9.2, 19.663], [5.789, 0.221, 15.722], [1.312, 7.734, 17.391], [-0.142, 5.12, 23.855], [1.609, 3.825, 23.481], [4.746, 9.816, 19.723], [3.278, 6.533, 20.348], [3.514, 3.912, 20.13], [6.858, 10.368, 23.857], [3.6, 2.123, 16.858], [4.47, 6.598, 18.018], [8.61, 5.079, 21.897], [3.41, 0.979, 20.264], [1.609, 10.328, 21.9], [5.109, 5.079, 21.898], [5.109, 2.354, 22.094], [8.794, 10.096, 17.901], [5.109, 3.826, 23.481], [6.858, 6.49, 22.381], [1.636, 4.075, 16.232], [7.735, 3.807, 18.852], [1.8, 5.518, 18.47], [1.609, 2.354, 22.092], [7.692, 0.999, 19.878], [3.359, 2.678, 23.907], [3.358, 1.239, 22.383], [4.882, 5.474, 19.656], [6.859, 7.927, 23.908], [1.608, 5.079, 21.898], [1.609, 9.075, 23.482], [10.034, 3.707, 20.034], [1.384, 0.115, 17.63], [-0.142, 6.489, 22.38], [5.11, 9.076, 23.483], [-0.143, 1.239, 22.382], [1.608, 7.606, 22.09], [3.358, 10.369, 23.858], [10.164, 2.374, 17.371], [0.24, 9.052, 19.502], [1.536, 0.212, 19.663], [-0.221, 1.01, 20.248], [6.858, 1.24, 22.383], [3.358, 6.49, 22.38], [3.995, 2.453, 18.793], [7.341, 5.991, 17.67], [1.982, 4.096, 14.308], [8.566, 4.176, 15.968], [6.206, 4.567, 12.508], [5.066, 4.65, 14.174], [6.931, 8.381, 16.78], [3.221, 5.478, 14.53], [2.373, 0.889, 15.022], [3.501, 3.082, 13.87], [8.595, 7.634, 18.965], [9.781, 5.347, 17.934], [4.911, 7.665, 16.524], [1.441, 4.676, 12.562], [9.016, 2.423, 15.743], [9.261, 0.504, 12.993], [0.558, 0.392, 14.002], [0.566, 5.886, 16.733], [0.953, 9.0, 14.888], [9.386, 7.562, 16.457], [5.23, 3.982, 18.267], [4.443, 1.418, 14.959], [9.901, 0.359, 15.651], [1.632, 7.291, 13.015], [5.056, 1.013, 13.058], [6.656, -0.044, 17.448]]}, "run_times": ["melt and quench of 2 cells with the learned potential PET-MAD, 64 runs (169 atoms): 3,575 to 5,745 s each on 4 vCPUs (AMD EPYC).", "r²SCAN relaxation, 128 runs (169 atoms): 101 to 1,097 s each on 16 vCPUs (AMD EPYC, Intel Xeon).", "HSE06 single point, 4 runs (169 atoms): 649 to 826 s each on 16 vCPUs (AMD EPYC, Intel Xeon)."]}